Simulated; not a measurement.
{"formula": "TlCoF3", "space_group": "Pm-3m", "property": "magnetic ordering temperature, exchange couplings and magnons", "method": {"name": "r²SCAN+U (U = 2.3 eV on Co) fit to collinear orders' energies, with a classical Monte Carlo", "program": "The DFT code and UppASD 6.0.2", "known_error": "On oxides and fluorides with a U it was mostly too low, and came within a quarter of the measured ordering temperature for 7 of 9 in our first test but only 1 of 11 in a second, where it gave 0.1 to 2 times the measured one, and it was far too high for a ferromagnetic iodide."}, "notes": ["The couplings are from the energies of collinear orders, with the relaxed crystal held. 9 runs were made, in cells of up to 20 atoms. The k-meshes have 32 to 64 points.", "The magnons are from linear spin-wave theory without anisotropy.", "The Curie–Weiss temperature is much rougher than an ordering temperature, and can have the wrong sign where couplings compete.", "A coupling's neighbours are the number of such pairs that an atom of its first site has, on average.", "With the same couplings, quantum spins S would have mean-field and Curie–Weiss temperatures (S + 1)/S times as large as these classical ones.", "With a U the couplings and magnons may still be too strong. Classical spins order too low, which can hide that in the temperature.", "The values leave out spin–orbit coupling.", "The remaining notes are on the crystal's structure and ground state.", "In our tests on five chlorides and bromides, the gap in r²SCAN with a U was up to 1.5 eV too narrow. We have tested no fluoride, whose gap may be several eV too narrow.", "r²SCAN+U can choose the wrong magnetic order, or give one to a crystal that really has none."], "values": {"neel_temperature_K": 110, "mean_field_temperature_K": 154, "curie_weiss_temperature_K": -167, "model_keeps_the_order": true, "magnon_bandwidth_meV": 26, "fastest_magnon_speed_km_per_s": 9.6, "mean_spins_with_what_they_induce_μB": {"Co": 3.0}, "chief_couplings": [{"pair": "Co–Co", "distance_Å": 4.14, "neighbours": 6, "spins": "opposed", "J_meV": -6.93}, {"pair": "Co–Co", "distance_Å": 5.84, "neighbours": 6, "spins": "parallel", "J_meV": -0.12}, {"pair": "Co–Co", "distance_Å": 5.86, "neighbours": 6, "spins": "parallel", "J_meV": -0.12}, {"pair": "Co–Co", "distance_Å": 8.27, "neighbours": 6, "spins": "parallel", "J_meV": -0.03}]}, "measured": ["Measured: Néel temperature 94 K."], "structure": {"cell": {"a": 4.136}, "sites": [["Tl", "1a", 0, 0, 0], ["Co", "1b", 0.5, 0.5, 0.5], ["F", "3c", 0, 0.5, 0.5]], "relaxed_in": "r²SCAN+U (U = 2.3 eV on Co)", "starting_structure": "a calculated one from the Materials Cloud three-dimensional crystals database, as copied in the data set Massive Atomic Diversity"}, "ground_state": {"method": "r²SCAN+U", "program": "dft", "energy_above_hull_meV_per_atom": 0, "magnetic_order": "antiferromagnetic"}, "notes_on_the_results": {"notes": ["They are fitted to E = −Σ J e·e over pairs of unit vectors, so a positive J favours parallel spins. There are 4 couplings, out to 8.3 Å, which take in those of longer bonds. Of the couplings, 1 is too small to tell from none, and taken as none. The fit misses the energies by 0.03 meV per spin, where those energies span 42 meV per spin.", "All of one atom's couplings add up to: Co +39.9 meV. In such a sum each counts as positive where it favours this order. In the model, parallel spins lie 42 meV per spin above this order, with the structure held.", "In the model this order is stable against every small turn, so no spiral, canting or other order lies lower."]}, "run_times": {"this_property": ["r²SCAN+U single point, 9 runs (spin-polarised): from 5 s (10 atoms, 4×4×4 k-mesh) to 29 s (20 atoms, 36 k-points) on 4 vCPUs (AMD EPYC), summing to 2.4 min.", "UppASD, classical Heisenberg Monte Carlo temperature scan with the model's ground state and spin waves (2 spins and 24 couplings per cell, supercells of some thousands of spins): 17 s on 16 vCPUs (AMD EPYC).", "Together these used 14 vCPU-minutes."]}}